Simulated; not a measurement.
{"formula": "IrPdSb6", "space_group": "C2/m", "property": "electric field gradients and quadrupole couplings", "method": {"name": "r²SCAN+rVV10", "program": "our DFT code", "known_error": "These runs use's own PAW data, which differ from the ground state's."}, "notes": ["The gradients are for atoms at rest. Vzz is the tensor's principal value of largest size. A coupling is the size of eQVzz/h, for the isotope's tabulated quadrupole moment Q (Stone, IAEA, INDC(NDS)-0833, 2021). A site's number counts its element's sites in the structure's order.", "Spin–orbit coupling is left out, which can move the gradients at and beside Ir and Sb. In our tests it moved some heavy elements' by next to nothing, and Bi's in Bi₂Se₃ by over half."], "caution": "Some of these results are doubtful; see the notes after them.", "structure": {"cell": {"a": 13.189, "b": 9.356, "c": 9.382, "beta": 134.57}, "sites": [["Ir", "4e", 0.25, 0.25, 0], ["Pd", "4f", 0.25, 0.25, 0.5], ["Sb", "4i", 0.1531, 0, 0.3086], ["Sb", "4i", 0.1622, 0, 0.0111], ["Sb", "8j", 0.002, 0.3463, 0.8441], ["Sb", "8j", 0.1534, 0.1583, 0.6571]], "relaxed_in": "r²SCAN+rVV10", "starting_structure": "a calculated one from the Alexandria database"}, "values": {"sites": {"Ir": {"Vzz_1e21_V_per_m2": -3.12, "asymmetry": 0.96, "Vzz_axis": "at 39° to its shortest bond (to Sb)", "isotope": "191Ir", "quadrupole_coupling_size_MHz": 61.6, "highest_NQR_line_MHz": 35.2}, "Pd": {"Vzz_1e21_V_per_m2": -1.5, "asymmetry": 0.49, "isotope": "105Pd", "quadrupole_coupling_size_MHz": 24.0, "highest_NQR_line_MHz": 6.9}, "Sb1": {"Vzz_1e21_V_per_m2": 7.74, "asymmetry": 0.74, "isotope": "121Sb", "quadrupole_coupling_size_MHz": 102, "highest_NQR_line_MHz": 28.1}, "Sb2": {"Vzz_1e21_V_per_m2": -18.4, "asymmetry": 0.86, "isotope": "121Sb", "quadrupole_coupling_size_MHz": 242, "highest_NQR_line_MHz": 65.4}, "Sb3": {"Vzz_1e21_V_per_m2": -15.3, "asymmetry": 0.58, "isotope": "121Sb", "quadrupole_coupling_size_MHz": 201, "highest_NQR_line_MHz": 57.1}, "Sb4": {"Vzz_1e21_V_per_m2": -14.9, "asymmetry": 0.69, "isotope": "121Sb", "quadrupole_coupling_size_MHz": 195, "highest_NQR_line_MHz": 54.4}}}, "ground_state": {"method": "r²SCAN+rVV10", "program": "our DFT code", "energy_above_hull_meV_per_atom": 42, "magnetic_order": "none"}, "notes_on_the_results": {"notes": ["At Ir, a coarser mesh of k-points changes the gradient by 7%.", "By Löwdin's projections in our DFT code, Ir's d orbitals hold 8.17 electrons, and dxy + dx²−y² − (dxz + dyz)/2 − dz² is −0.07, with z along the axis of Vzz. These counts move charge from anions to cations, so they compare only between sites with like neighbours, and to about 0.03 electron. A positive imbalance makes Vzz more positive, but uneven p orbitals, which aren't counted, often outweigh it.", "The gradient at Pd is what is left of large parts that cancel. In our repeats of gradients over 0.3 × 10²¹ V/m² that passed our other checks, our DFT code's and VASP's sizes differed by over a quarter at 3 of 36 sites of Pd.", "The gradient at Ir is less sure than the known error says.", "At Pd, Sb1, Sb2, Sb3 and Sb4, a coarser mesh of k-points may change the gradient by up to a quarter, or by 0.04 × 10²¹ V/m² where it is small.", "Where the asymmetry is near 1, Vzz's sign and axis say little."]}, "run_times": {"this_property": ["Our DFT code, r²SCAN+rVV10 single point with electric field gradients (16 atoms, 500 k-points): 40 s on 16 vCPUs (Intel Xeon).", "Our DFT code, r²SCAN+rVV10 single point with electric field gradients on a coarser k-mesh as a check (16 atoms, 6×6×6 k-mesh): 95 s on 4 vCPUs (Intel Xeon).", "Our DFT code, r²SCAN+rVV10 single point (16 atoms, 6×6×6 k-mesh): 49 s on 16 vCPUs (Intel Xeon).", "Together these used 30 vCPU-minutes."]}}